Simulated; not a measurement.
{"formula": "Sr2Pb", "space_group": "Pnma", "property": "band gap", "method": {"name": "HSE06, without phonons or spin–orbit coupling, but for the values that name the coupling", "program": "dft"}, "notes": ["The change that spin–orbit coupling makes to the gap is from HSE06 made self-consistent with it.", "The gap with the coupling is the one to compare with measurement.", "In our tests on 16 gaps under 4 eV, HSE06 with the coupling was 0.2 eV narrower than measured on average, and it can be 1 eV narrower in an ionic crystal.", "The remaining notes are on the crystal's structure and ground state.", "The ground state's two gaps alone don't show whether spin–orbit coupling has inverted the bands."], "caution": "Some of these results are doubtful; see the notes after them.", "structure": {"cell": {"a": 8.518, "b": 5.429, "c": 10.152}, "sites": [["Sr", "4c", 0.0198, 0.25, 0.1797], ["Sr", "4c", 0.1548, 0.25, 0.575], ["Pb", "4c", 0.2517, 0.25, 0.895]], "relaxed_in": "r²SCAN", "starting_structure": "a measured one from the Crystallography Open Database"}, "values": {"band_gap_eV": 0.26, "gap_type": "direct", "valence_top_at": "Γ", "conduction_bottom_at": "Γ", "least_direct_gap_eV": 0.26, "band_gap_with_spin_orbit_eV": 0.1, "least_direct_gap_with_spin_orbit_eV": 0.1}, "ground_state": {"method": "r²SCAN", "program": "dft", "energy_above_hull_meV_per_atom": 0, "band_gap_eV": 0.39, "band_gap_with_spin_orbit_eV": 0.26, "magnetic_order": "none"}, "notes_on_the_results": {"notes": ["In so narrow a gap the coupling may have inverted the bands, which this calculation doesn't check."], "on_the_method": {"known_error": "In our tests on 27 semiconductors to which it gave under 1 eV, HSE06 missed the measured gap by 0.2 eV on average."}}, "run_times": {"this_property": ["HSE06 single point with band energies (12 atoms, 32 k-points, bands at 2 k-points): 19 s on 32 vCPUs (AMD EPYC).", "HSE06 single point with band energies, 2 runs (12 atoms): 15 s (8 k-points, bands at 5 k-points) and 53 s (24 k-points, bands at 4 k-points) on 16 vCPUs.", "HSE06+SOC single point (12 atoms, 24 k-points): 5.4 min on 16 vCPUs (Intel Xeon).", "HSE06+SOC single point with band energies, 3 runs (12 atoms, 24 k-points, bands at 5 k-points): 4.0 to 4.5 min each on 16 vCPUs (AMD EPYC), summing to 13 min.", "Together these used 5.3 vCPU-hours."]}}